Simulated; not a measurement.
{"material": "ZrSSe on MoSSe", "family": "stacked monolayers of transition-metal dichalcogenides", "design": {"first": "MoSSe", "second": "ZrSSe"}, "what": "The band offsets of one monolayer on another. The barrier for an electron is the second sheet's conduction edge less the first's, and for a hole the first's valence edge less the second's. Where a sheet's two faces are of different elements, the one named last faces the other sheet. A polar sheet's free structure may be given either way up. No sheet's stability was tested. Structures are Cartesian, in Å.", "method": "Each free sheet is relaxed in r²SCAN+rVV10 within its structure type, after a rough relaxation in PBEsol. Its band edges against the vacuum are HSE06's, with r²SCAN's shift by spin–orbit coupling. A slightly strained common cell, relaxed in r²SCAN+rVV10, adds the dipole that joining makes. It stands for a twisted or incommensurate stack, on which the spacing and binding depend. The sheets' mixing of states and screening of each other are left out, as are excitons, and an alloy is one ordered cell. All is in VASP, without spin polarisation.", "check_against_measurements": {"summary": "Five measured barriers for electrons, all between dichalcogenides of Mo, W or Pt, were missed by 0.07 eV on average, and the difference between two that share a sheet by 0.13 eV, against 0.29 for predicting no change. Three are differences of excitons' energies that neglect their binding, so are probably too small (Baranowski 2017, Catanzaro 2023, Zhao 2024), one is converted from a valence offset (Li 2021, with Goryca 2019's gaps), and the only one from tunnelling spectra was missed by 0.26 eV (Zhang 2025). No polar sheet, no sheet of Zr, Hf or Pd, and no gap or binding energy was checked.", "properties": {"barrier for electrons": {"bar": "missed, with only five measured junctions and four independent changes, where it asks for six of each (their error in a change was 0.13 eV, against 0.29 for predicting none)", "least_change_taken_as_resolved": "0.3 eV"}}, "failed": {"barrier for holes": "an error in a change of 1.12 eV, against a bar of 0.35 and 1.07 for predicting no change, mostly through three doubtful measurements among nine"}}, "first": {"name": "MoSSe", "formula": "MoSeS", "structure_type": "trigonal prisms, like MoS₂", "edges_against_the_facing_vacuum_eV": {"r2SCAN": {"valence": -5.475, "conduction": -3.816}, "HSE06": {"valence": -5.696, "conduction": -3.662}, "HSE06_with_spin_orbit_shift": {"valence": -5.606, "conduction": -3.668}}, "edges_in_this_cell's_zone": ["K", "K"], "gap_eV": 1.938, "least_direct_gap_eV": 1.938, "vacuum_rise_from_far_to_facing_side_eV": -0.748, "before_relaxing": {"symbols": ["S", "Mo", "Se"], "cell": [[3.1571, 0.0, 0.0], [-1.57855, 2.734129, 0.0], [0.0, 0.0, 17.374148]], "positions": [[-0.0, 1.822753, 7.0], [0.0, 0.0, 8.576602], [-0.0, 1.822753, 10.374148]]}, "relaxed": {"symbols": ["S", "Mo", "Se"], "cell": [[3.239897, 0.0, 0.0], [-1.619949, 2.805833, 0.0], [0.0, 0.0, 17.215508]], "positions": [[-0.0, 1.870555, 7.0], [-0.0, 0.0, 8.522285], [-0.0, 1.870555, 10.215508]]}}, "second": {"name": "ZrSSe", "formula": "ZrSeS", "structure_type": "octahedra, like CdI₂", "edges_against_the_facing_vacuum_eV": {"r2SCAN": {"valence": -6.253, "conduction": -5.174}, "HSE06": {"valence": -6.505, "conduction": -5.016}, "HSE06_with_spin_orbit_shift": {"valence": -6.389, "conduction": -5.012}}, "edges_in_this_cell's_zone": ["Γ", "M"], "gap_eV": 1.376, "least_direct_gap_eV": 1.981, "vacuum_rise_from_far_to_facing_side_eV": 0.084, "before_relaxing": {"symbols": ["S", "Zr", "Se"], "cell": [[3.6751, 0.0, 0.0], [-1.83755, 3.18273, 0.0], [0.0, 0.0, 17.151943]], "positions": [[-0.0, 2.12182, 7.0], [0.0, 0.0, 8.450097], [1.83755, 1.06091, 10.151943]]}, "relaxed": {"symbols": ["S", "Zr", "Se"], "cell": [[3.73564, 0.0, 0.0], [-1.86782, 3.235159, 0.0], [0.0, 0.0, 17.006284]], "positions": [[-0.0, 2.156773, 7.0], [-0.0, 0.0, 8.38677], [1.86782, 1.078386, 10.006284]]}}, "alignment": "type II, with electrons in ZrSSe and holes in MoSSe, 0.68 eV apart", "barriers_from_first_into_second_eV": {"electron": -1.254, "hole": 0.692}, "stack": {"principal_strains": [[-0.0007, -0.0007], [0.0007, 0.0007]], "spacing_A": 3.505, "rigid_binding_meV_per_A2": 15.75, "rise_of_second_sheet_by_the_dipole_eV": 0.091, "before_relaxing": {"symbols": ["S", "Mo", "Se", "S", "Mo", "Se", "S", "Mo", "Se", "S", "Mo", "Se", "S", "Zr", "Se", "S", "Zr", "Se", "S", "Zr", "Se"], "cell": [[6.475058, 0.0, 0.0], [-3.23753, 5.607564, 0.0], [0.0, 0.0, 23.497792]], "positions": [[0.0, 1.869188, 7.0], [0.0, 0.0, 8.522285], [0.0, 1.869188, 10.215508], [-1.618765, 4.67297, 7.0], [-1.618765, 2.803782, 8.522285], [-1.618765, 4.67297, 10.215508], [3.237529, 1.869188, 7.0], [3.237529, 0.0, 8.522285], [3.237529, 1.869188, 10.215508], [1.618764, 4.67297, 7.0], [1.618764, 2.803782, 8.522285], [1.618764, 4.67297, 10.215508], [2.468352, 0.17, 16.497792], [3.547529, 2.039188, 15.111022], [1.389176, 2.039188, 13.491508], [-0.769177, 2.039188, 16.497792], [0.31, 3.908376, 15.111022], [-1.848353, 3.908377, 13.491508], [2.468352, 3.908376, 16.497792], [0.31, 0.17, 15.111022], [4.626705, 0.17, 13.491508]]}, "relaxed": {"symbols": ["S", "Mo", "Se", "S", "Mo", "Se", "S", "Mo", "Se", "S", "Mo", "Se", "S", "Zr", "Se", "S", "Zr", "Se", "S", "Zr", "Se"], "cell": [[6.475058, 0.0, 0.0], [-3.23753, 5.607564, 0.0], [0.0, 0.0, 23.728711]], "positions": [[-0.000261, 1.869124, 7.000358], [-0.000415, 0.000144, 8.524014], [-0.002594, 1.869573, 10.220275], [-1.618704, 4.673196, 7.0], [-1.619127, 2.80422, 8.524284], [-1.617491, 4.675963, 10.21493], [3.2376, 1.869159, 7.000389], [3.238438, 0.000375, 8.52396], [3.23834, 1.869756, 10.222023], [1.618841, 4.672675, 7.000189], [1.618606, 2.802685, 8.524487], [1.619363, 4.669211, 10.217895], [2.467794, 0.170275, 16.728332], [3.548042, 2.039349, 15.344548], [1.390322, 2.039796, 13.721281], [-0.769086, 2.039136, 16.728711], [0.310219, 3.907978, 15.342496], [-1.84891, 3.905664, 13.725714], [2.467449, 3.908541, 16.728472], [0.310273, 0.169777, 15.341794], [4.626469, 0.172292, 13.722998]]}}, "run_times": ["r²SCAN+rVV10 relaxation of a free sheet in VASP, on 10×10 k-points (3 atoms): 259 s on 16 vCPUs (AMD EPYC).", "r²SCAN and HSE06 bands of a free sheet in VASP, on 18×18 k-points (3 atoms): 279 s on 16 vCPUs (Intel Xeon).", "r²SCAN bands of a free sheet with spin–orbit coupling in VASP, on 36×36 k-points (3 atoms): 435 s on 16 vCPUs (Intel Xeon).", "r²SCAN+rVV10 relaxation of a free sheet in VASP, on 9×9 k-points (3 atoms): 398 s on 16 vCPUs (AMD EPYC).", "r²SCAN and HSE06 bands of a free sheet in VASP, on 12×12 k-points (3 atoms): 125 s on 16 vCPUs (Intel Xeon).", "r²SCAN bands of a free sheet with spin–orbit coupling in VASP, on 24×24 k-points (3 atoms): 272 s on 16 vCPUs (AMD EPYC).", "r²SCAN+rVV10 search for the stack's spacing in VASP, on 4×4 k-points (21 atoms): 1,003 s on 16 vCPUs (Intel Xeon).", "r²SCAN+rVV10 relaxation of the stack in VASP, on 4×4 k-points (21 atoms): 521 s on 16 vCPUs (Intel Xeon).", "r²SCAN+rVV10 energy and dipole of the stack in VASP, on 4×4 k-points (21 atoms): 245 s on 16 vCPUs (AMD EPYC).", "r²SCAN+rVV10 energy and dipole of the stack's lower sheet in VASP, on 4×4 k-points (12 atoms): 230 s on 16 vCPUs (AMD EPYC).", "r²SCAN+rVV10 energy and dipole of the stack's upper sheet in VASP, on 4×4 k-points (9 atoms): 167 s on 16 vCPUs (AMD EPYC)."]}